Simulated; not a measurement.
{"step": "CCCH2CH2CHO* + O* → CCCH2CH2CO* + OH*", "face": "Ir(100)", "about": "Part of a network of reactions for the thermal atomic layer deposition of Ir on itself. The slab was cut from the crystal at rev-vdW-DF2's lattice (a = 3.859 Å), and is 7.7 Å thick, with its lowest 60% of atoms held. In rev-vdW-DF2 its surface energy is 22% above that of the lowest face that was tried, (111). In rev-vdW-DF2's tests of this slab with Cl, CO and an adatom, a finer k-mesh than the energies' moved an energy of adsorption by up to 0.009 eV (0.5%), a wider cell (where the site was the same) by 0.02 eV (0.9%), and more held layers by 0.06 eV (3.3%), where the percentages are of those energies' mean size. This face is as it was cut. A real clean Ir(100) takes on a denser, nearly hexagonal top layer, which many adsorbates undo, and which wasn't calculated.", "method": "Plane-wave PAW DFT in our DFT code. rev-vdW-DF2 made the structures and vibrations, from starts that learned potentials proposed, and r²SCAN+rVV10, optB88-vdW and RPBE are single points on those structures. optB88-vdW is close kin to rev-vdW-DF2, so their agreement shows little, and RPBE has no dispersion, so it binds large fragments too weakly. A star marks what is adsorbed. Each fragment is alone in its cell on a clean face, where a film that grows is crowded and rough. Energies are electronic, with no zero-point energy unless they say so. The slab is Ir80, with its lowest 48 atoms held, in a cell of 1.19 nm² by 25 Å, with a dipole correction. Its k-mesh is 2×2 shifted for structures and 3×3 shifted for energies, which are extrapolated from a Gaussian smearing of 0.2 eV. Each energy had a search for lower electronic states. rev-vdW-DF2's also tested for a magnet, and the other methods have spin only where it found one. Wavenumbers are with the slab held still, so by the reduced mass the stretch of a bond to one of its atoms is too low, by up to about half where that atom is much the lighter. Reactants and products are each at their lowest found, and apart, from runs that aren't among those timed here. Atoms count as bonded within 1.22 times the sum of their covalent radii plus 0.1 Å, and hollows of different stacking aren't told apart.", "search": "The learned potential PET-MAD began 18 scans and 40 guesses with the bonds half made, and refined the lowest, which it also tried at 24 other places. Another learned potential climbed from 32 copies of the lowest tops. DFT tried 1 of the lowest paths, and a lower one may exist. Moves between sites and conformers are taken to be faster than the step. One calculator jumped between all these structures, which is the likely cause of any warning on its trajectory's energy.", "known_errors": ["Against 15 barriers of small molecules on Ru, Rh, Ir and NiAl, derived from measurements (three are those of functionals that match molecular beams, one of them RPBE), the mean absolute error was 0.41 eV (46% of the mean size) in rev-vdW-DF2, 0.50 (55%) in r²SCAN+rVV10, 0.35 (39%) in optB88-vdW and 0.16 (18%) in RPBE. On average rev-vdW-DF2 put the 7 from the gas 0.56 eV (77%) too low, the 5 splittings on the surface 0.29 eV (31%) too low and the 3 recombinations 0.28 eV (22%) too high. In rev-vdW-DF2, 29 differences between them of over 0.2 eV (0.87 on average) were 58% off, and 86% had the right sign. So rev-vdW-DF2 missed our pass mark (0.2 eV and 25%, with differences under 50% off and 85% right in sign). RPBE met it. Trends between faces are barely tested. No measured case had a halogen, a precursor or a large ligand, or was on Mo or a silicide.", "A random 162 steps were searched again on PET-MAD alone, about three times as hard and from another seed. In rev-vdW-DF2 its top was over 0.1 eV lower (about 14% of a typical barrier) in 24, and that much higher in 11. Only 10 of the lower ones were converged saddles that lead to the products, and those were at most 0.5 eV lower.", "As a test of the program alone, VASP made r²SCAN+rVV10 single points on the same structures for 1099 steps of smaller fragments without spin. Its barriers differed from our DFT code's by a mean 0.004 eV (0.6% of their mean size), and by at most 0.03."], "outcome": "The top is a saddle that was converged on DFT's forces, with a negative curvature along its mode. DFT relaxations from its two sides gave the structures before and after it. Those could stop at 0.05 eV/Å, so either may be a shelf and no true minimum.", "top_above_the_reactants_eV": {"rev-vdW-DF2": 0.47, "r²SCAN+rVV10": 0.62, "optB88-vdW": 0.44, "RPBE": 0.37, "range": "0.25 eV, 53% of their mean size (0.18 eV without RPBE)"}, "reaction_energy_eV": {"rev-vdW-DF2": -0.78, "r²SCAN+rVV10": -0.83, "optB88-vdW": -0.77, "RPBE": -0.82, "range": "0.06 eV, 7% of their mean size (0.06 eV without RPBE)", "signs": "agree"}, "rates": {"about": "By transition-state theory, at kT/h over the highest in free energy of the top and the two sides, with no tunnelling, diffusion or count of equivalent paths. Where two fragments meet, a constant is per site, and is to be multiplied by both coverages. The adsorbate's atoms vibrate harmonically on a rigid slab, with imaginary modes and those under 50 cm⁻¹ raised to that, which understates the entropy of what is loosely bound.", "°C": [200, 300, 400], "forward": {"rev-vdW-DF2_zero_point_change_to_the_top_eV": -0.05, "rev-vdW-DF2_prefactor_over_the_top_at_300_°C_per_s": "6.0e+12", "log10_rate_constant_per_s": {"rev-vdW-DF2": [8.3, 9.1, 9.7], "r²SCAN+rVV10": [6.7, 7.8, 8.6], "optB88-vdW": [8.6, 9.4, 9.9], "RPBE": [9.3, 10.0, 10.4], "range": [2.6, 2.2, 1.8], "range_without_RPBE": [1.9, 1.6, 1.3]}}, "backward": {"rev-vdW-DF2_zero_point_change_to_the_top_eV": -0.11, "rev-vdW-DF2_prefactor_over_the_top_at_300_°C_per_s": "4.2e+12", "log10_rate_constant_per_s": {"rev-vdW-DF2": [0.5, 2.6, 4.1], "r²SCAN+rVV10": [-1.6, 0.9, 2.6], "optB88-vdW": [0.9, 3.0, 4.4], "RPBE": [1.1, 3.2, 4.6], "range": [2.7, 2.3, 2.0], "range_without_RPBE": [2.5, 2.1, 1.8]}}}, "in_rev-vdW-DF2": {"apart": {"CCCH2CH2CHO*": "C to 2 Ir (×3); H to 1 Ir; O to 2 Ir", "O*": "O to 2 Ir", "CCCH2CH2CO*": "C to 2 Ir (×3); O to 2 Ir", "OH*": "O to 2 Ir"}, "along_the_path": {"before": {"eV_against_the_top_on_the_structures_mesh": -0.21, "parting_C9–H10_Å": 1.11, "forming_H10–O12_Å": 1.89, "bonded": "C to 2 Ir (×2); C to 1 Ir; O to 1 Ir; O to 2 Ir"}, "top": {"eV_against_the_top_on_the_structures_mesh": 0.0, "parting_C9–H10_Å": 1.27, "forming_H10–O12_Å": 1.34, "bonded": "C to 2 Ir (×2); C to 1 Ir; O to 1 Ir; O to 2 Ir"}, "after": {"eV_against_the_top_on_the_structures_mesh": -0.97, "parting_C9–H10_Å": 2.2, "forming_H10–O12_Å": 0.98, "bonded": "C to 2 Ir (×2); C to 1 Ir; O to 1 Ir; O to 2 Ir"}}, "at_the_top": {"bonds_to_the_slab_Å": {"C1–Ir(s)": [1.98, 1.99], "C2–Ir(s)": [2.07, 2.15], "C9–Ir(s)": [2.11], "O11–Ir(s)": [2.02], "O12–Ir(s)": [2.0, 2.01]}, "own_bonds_Å": {"C1–C2": 1.42, "C2–C3": 1.5, "C3–C6": 1.53, "C6–C9": 1.52, "C9–H10": 1.27, "C9–O11": 1.32}, "bader_charge_e": -1.31, "bader_charges_e": {"C1": -0.32, "C2": -0.22, "C3": 0.07, "C6": 0.04, "C9": 0.41, "O11": -0.95, "O12": -0.81}, "work_function_eV": {"clean": 5.81, "with_it": 5.16}, "d_band_centre_of_the_bonded_atoms_when_clean_eV": -2.02, "largest_move_of_a_slab_atom_Å": 0.23, "wavenumbers_cm-1": "1085i 136 162 191 237 260 339 371 379 388 410 429 494 532 564 642 663 802 897 940 956 985 1056 1138 1151 1233 1270 1277 1300 1373 1406 1422 2928 2952 2975 2999", "structure_Å": "C1 0.00 0.00 1.19; C2 -0.10 1.34 1.62; C3 0.16 1.87 3.01; H4 -0.49 1.37 3.74; H5 -0.07 2.95 3.03; C6 1.64 1.62 3.29; H7 1.83 0.55 3.44; H8 1.99 2.15 4.19; C9 2.43 2.07 2.07; H10 2.46 3.33 1.91; O11 3.71 1.72 2.02; O12 2.74 4.57 1.48; Ir(s) 1.40 -0.89 0.09; Ir(s) -1.36 -0.90 0.08; Ir(s) 1.44 1.88 0.22; Ir(s) -1.34 1.90 0.07; Ir(s) 4.18 1.80 0.06; Ir(s) 1.32 4.62 0.06; Ir(s) 4.18 4.62 0.10"}}, "run_times": ["a search for a fragment's poses with the learned potential PET-MAD (91 atoms): 646 s on 16 vCPUs (Intel Xeon).", "a search for a step's saddles with the learned potential PET-MAD (92 atoms): 1,536 s on 16 vCPUs (Intel Xeon).", "rev-vdW-DF2 search for a saddle and its ends in our DFT code, with the learned potential PET-MAD choosing the steps (92 atoms): 545 s on 16 vCPUs (AMD EPYC).", "rev-vdW-DF2 relaxation of a slab in our DFT code (80 atoms): 58 s on 16 vCPUs (Intel Xeon).", "rev-vdW-DF2 single point on a slab in our DFT code, with a search for lower electronic states, 3 runs (80 to 92 atoms): 29 to 797 s each on 16 vCPUs (AMD EPYC, Intel Xeon).", "r²SCAN+rVV10 single point on a slab in our DFT code, with a search for lower electronic states, 2 runs (80 to 92 atoms): 187 to 193 s each on 16 vCPUs (AMD EPYC).", "optB88-vdW single point on a slab in our DFT code, with a search for lower electronic states, 2 runs (80 to 92 atoms): 49 to 91 s each on 16 vCPUs (AMD EPYC).", "RPBE single point on a slab in our DFT code, with a search for lower electronic states, 2 runs (80 to 92 atoms): 56 to 110 s each on 16 vCPUs (AMD EPYC).", "searches for saddles and their ends with a learned potential, and not DFT (92 atoms): 6 s on one shared H100.", "rev-vdW-DF2 force constants of an adsorbate by finite differences in our DFT code, 2 runs (92 atoms): 976 to 1,538 s each on 16 vCPUs (Intel Xeon)."]}